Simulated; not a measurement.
{"formula": "TaSbO4", "space_group": "Pc", "property": "spin–orbit splittings at the band edges", "method": {"name": "r²SCAN with spin–orbit coupling", "program": "dft", "known_error": "In our tests on 11 semiconductors with no atom heavier than tellurium, r²SCAN's split-off energies were typically 5% under the measured ones (in Carrier and Wei, arXiv:cond-mat/0403409), while its gaps are usually too narrow, and its spin splittings have had only one test against measurement (Sakano et al., arXiv:1205.3005)."}, "notes": ["The bands, and so the gap, were made self-consistent with spin–orbit coupling, with no atom moved.", "Coordinates of k are in the reciprocal axes of the conventional cell.", "The remaining notes are on the crystal's structure and ground state.", "The gap in r²SCAN is typically 20 to 30% too narrow, by our tests."], "structure": {"cell": {"a": 5.293, "b": 5.596, "c": 5.6, "beta": 99.09}, "sites": [["Ta", "2a", 0, 0.1634, 0], ["Sb", "2a", 0.4673, 0.3035, 0.5584], ["O", "2a", 0.2261, 0.0996, 0.7226], ["O", "2a", 0.2417, 0.4117, 0.1067], ["O", "2a", 0.7229, 0.3657, 0.8637], ["O", "2a", 0.8423, 0.0967, 0.2799]], "relaxed_in": "r²SCAN", "starting_structure": "a calculated one from the Alexandria database"}, "values": {"r²SCAN_gap_without_the_coupling_eV": 2.73, "r²SCAN_gap_with_the_coupling_eV": 2.68, "valence_top_at": "near k = (0.5, 0.46, 0)", "conduction_bottom_at": "near k = (0.53, 0.5, −0.29)", "valence_spin_splitting_meV": 6, "valence_spin_splitting_coefficient_α_eV_Å": 0.15, "conduction_spin_splitting_meV": 52}, "measured": ["Measured on TaSbO4 (Pna21): band gap 3.7 eV (powder, diffuse reflectance).", "Measured on SbTaO4 (phase not stated): band gap 3.7 eV (powder)."], "ground_state": {"method": "r²SCAN", "program": "dft", "energy_above_hull_meV_per_atom": 94, "magnetic_order": "none"}, "notes_on_the_results": {"notes": ["Without the coupling, neither edge is a threefold level that lies clear of the other bands, so no split-off energy is given.", "Spins at the valence edge: the band's two branches lie 5.8 meV apart. The edge lies 0.047 Å⁻¹ from the zone-boundary point k = (0.5, 0.5, 0), where time reversal makes them meet, and under 1 meV higher than the band there. Near that point they part by 2αk, with a linear coefficient α of 0.15 eV Å along [2 0 1], 0.06 along [0 1 0], and next to nothing at right angles to both. The edge's offset is partly in a direction with less splitting, and parts the levels only as 0.020 Å⁻¹ would at the largest α. The spins mix Rashba's pattern with Dresselhaus's. Their component along any one axis makes up at most 85% of their squared length, with each direction of k weighted by its splitting squared. Rashba's pattern makes up 85% of the spins' squared length, with the same weights.", "Spins at the conduction edge: the band's two branches lie 52 meV apart, with their spins along [0 1 0]. The edge is a valley away from the k-points at which time reversal makes them meet, so it has no linear coefficient. Of such points the band comes nearest to the edge at the zone-boundary point k = (0.5, 0.5, −0.5), 207 meV higher, near which its branches part by 2αk, with α of 1.56 eV Å roughly along [0 0 1], 0.22 along [1 0 0], and next to nothing at right angles to both.", "The remaining notes are on the crystal's structure and ground state.", "The crystal lies 94 meV per atom above another structure of this formula, one from the Materials Project in space group Pnna."]}, "run_times": {"this_property": ["r²SCAN+SOC single point with band energies (12 atoms, 60 k-points, with a search for the band edges over many further k-points): 21 s on 16 vCPUs (AMD EPYC)."]}}